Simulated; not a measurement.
{"material": "amorphous Nb₀.₇Er₀.₃O₂.₂ on 4H-SiC", "family": "amorphous insulators on GaN and silicon carbide", "design": {"channel": "4H-SiC", "host": "Nb", "guest": "Er", "share": 0.3, "nitrogen": 0}, "what": "one periodic stack of amorphous Nb₀.₇Er₀.₃O₂.₂ and 4H-SiC(0001), with two interfaces", "formula": "Er9Nb21C120H24O78Si120", "method": "Quenched from the melt with the learned potential PET-MAD, and partly relaxed in r²SCAN (our DFT code) with the channel's inner planes held. The barriers use this stack's line-up, HSE06 edges for the channel, and dielectric-dependent PBE0 edges for the vibrating glass. The channel is two mirrored halves, whose backs are capped with hydrogen and face each other across a gap.", "check_against_measurements": {"summary": "Barriers for holes were compared with 18 photoemission values from three groups, mostly of simple oxides on GaN. A change of insulator within one group's values was 0.63 eV off, against 1.03 eV for predicting no change, but among the metal oxides alone it was hardly better than predicting no change. Barriers for electrons failed the same check (1.6 eV off, no better than no change), and oxynitrides, the interface's own dipole and the other properties are unchecked.", "properties": {"barrier for holes": {"bar": "missed, with an error in a change of 0.63 eV, where 0.5 was allowed and predicting no change gives 1.03", "least_change_taken_as_resolved": "0.65 eV"}}, "failed": {"barrier for electrons": "an error in a change of 1.63 eV, against a bar of 0.50 and 1.60 for predicting no change"}}, "known_limit": "Against 12 measured cases on GaN and SiC, ten of this method's conduction edges were within about 0.8 eV, as often high as low. MgO's was about 3 eV too low, and that of an oxide of Al and Ti 1.5 eV too high. So a change in the barrier for electrons between insulators was no better than predicting none. Where our DFT code holds a lanthanide's 4f shell in the core, it uses pslibrary's PAW files with an added f projector. That projector was set by agreement with VASP, so a repeat in VASP isn't wholly independent.", "caveats": ["The learned potential treated Er as Y. DFT has Er with its 4f shell in the core, so the edges leave out any 4f levels.", "By our own rule, a cell is partly crystallised if its cations' strongest Bragg peak is over half a perfect crystal's. Glassy ones have 0.15 to 0.4 of it, and some lie between.", "The hybrid's gaps of these glasses can miss those of real films by about 2 eV either way. Silica's is 9.9 eV against a measured 8.9 (Afanas'ev and Stesmans, 2000), and MgO's barriers on GaN are 2.3 eV for holes and 0.1 for electrons, against a measured 1.2 and 2.8 (Supardan and colleagues, 2019)."], "quench_ps": 13.8, "partly_crystallised": false, "strongest_bragg_peak_of_the_cations": 0.297, "barriers_ev": {"electrons": -0.474, "holes": 2.513}, "r2scan_gap_at_one_k_point_ev": 1.577, "largest_force_left_ev_angstrom": 0.463, "structure_from_learned_potential": {"lattice_angstrom": [[9.228, 5.328, 0.0], [-9.228, 5.328, 0.0], [0.0, 0.0, 47.326]], "sites_fractional": [["Si", 0.0034, 0.5004, 0.5808], ["Si", 0.1616, 0.8338, 0.5789], ["Si", 0.9999, 0.001, 0.5788], ["Si", 0.168, 0.3368, 0.5778], ["Si", 0.3331, 0.67, 0.5798], ["Si", 0.3317, 0.1706, 0.5753], ["Si", 0.4991, 0.5026, 0.5779], ["Si", 0.6687, 0.8397, 0.5811], ["Si", 0.4984, 0.004, 0.5805], ["Si", 0.663, 0.3328, 0.5794], ["Si", 0.8282, 0.6651, 0.5808], ["Si", 0.8349, 0.1672, 0.5784], ["C", 0.1656, 0.6687, 0.5663], ["C", 0.3312, 0.0004, 0.5657], ["C", 0.1641, 0.1679, 0.5648], ["C", 0.3339, 0.5038, 0.5652], ["C", 0.5007, 0.8381, 0.5671], ["C", 0.5006, 0.3364, 0.5644], ["C", 0.6664, 0.6708, 0.5664], ["C", 0.8341, 0.0008, 0.5656], ["C", 0.666, 0.1676, 0.5665], ["C", 0.8335, 0.4999, 0.5677], ["C", 0.9951, 0.8318, 0.5661], ["C", 0.0, 0.3351, 0.5655], ["Si", 0.1662, 0.6668, 0.5263], ["Si", 0.3331, 0.9993, 0.5257], ["Si", 0.1656, 0.1667, 0.5253], ["Si", 0.3336, 0.501, 0.5257], ["Si", 0.5004, 0.8344, 0.5267], ["Si", 0.5006, 0.3343, 0.5252], ["Si", 0.667, 0.668, 0.5263], ["Si", 0.8331, 0.9996, 0.526], ["Si", 0.6664, 0.1666, 0.5263], ["Si", 0.8336, 0.5001, 0.5268], ["Si", 0.9984, 0.8324, 0.5261], ["Si", 0.9998, 0.3339, 0.5259], ["C", 0.1667, 0.5, 0.5127], ["C", 0.3333, 0.8333, 0.5127], ["C", 0.1667, 1.0, 0.5127], ["C", 0.3333, 0.3333, 0.5127], ["C", 0.5, 0.6667, 0.5127], ["C", 0.5, 0.1667, 0.5127], ["C", 0.6667, 0.5, 0.5127], ["C", 0.8333, 0.8333, 0.5127], ["C", 0.6667, 1.0, 0.5127], ["C", 0.8333, 0.3333, 0.5127], ["C", 0.0, 0.6667, 0.5127], ["C", 0.0, 0.1667, 0.5127], ["Si", 0.1667, 0.5, 0.4726], ["Si", 0.3333, 0.8333, 0.4726], ["Si", 0.1667, 1.0, 0.4726], ["Si", 0.3333, 0.3333, 0.4726], ["Si", 0.5, 0.6667, 0.4726], ["Si", 0.5, 0.1667, 0.4726], ["Si", 0.6667, 0.5, 0.4726], ["Si", 0.8333, 0.8333, 0.4726], ["Si", 0.6667, 1.0, 0.4726], ["Si", 0.8333, 0.3333, 0.4726], ["Si", 0.0, 0.6667, 0.4726], ["Si", 0.0, 0.1667, 0.4726], ["C", 0.1667, 0.6667, 0.4593], ["C", 0.3333, 0.0, 0.4593], ["C", 0.1667, 0.1667, 0.4593], ["C", 0.3333, 0.5, 0.4593], ["C", 0.5, 0.8333, 0.4593], ["C", 0.5, 0.3333, 0.4593], ["C", 0.6667, 0.6667, 0.4593], ["C", 0.8333, 0.0, 0.4593], ["C", 0.6667, 0.1667, 0.4593], ["C", 0.8333, 0.5, 0.4593], ["C", 0.0, 0.8333, 0.4593], ["C", 0.0, 0.3333, 0.4593], ["Si", 0.1667, 0.6667, 0.4194], ["Si", 0.3333, 0.0, 0.4194], ["Si", 0.1667, 0.1667, 0.4194], ["Si", 0.3333, 0.5, 0.4194], ["Si", 0.5, 0.8333, 0.4194], ["Si", 0.5, 0.3333, 0.4194], ["Si", 0.6667, 0.6667, 0.4194], ["Si", 0.8333, 0.0, 0.4194], ["Si", 0.6667, 0.1667, 0.4194], ["Si", 0.8333, 0.5, 0.4194], ["Si", 0.0, 0.8333, 0.4194], ["Si", 0.0, 0.3333, 0.4194], ["C", 1.0, 0.5, 0.4063], ["C", 0.1667, 0.8333, 0.4063], ["C", 0.0, 0.0, 0.4063], ["C", 0.1667, 0.3333, 0.4063], ["C", 0.3333, 0.6667, 0.4063], ["C", 0.3333, 0.1667, 0.4063], ["C", 0.5, 0.5, 0.4063], ["C", 0.6667, 0.8333, 0.4063], ["C", 0.5, 1.0, 0.4063], ["C", 0.6667, 0.3333, 0.4063], ["C", 0.8333, 0.6667, 0.4063], ["C", 0.8333, 0.1667, 0.4063], ["Si", 1.0, 0.5, 0.3662], ["Si", 0.1667, 0.8333, 0.3662], ["Si", 0.0, 0.0, 0.3662], ["Si", 0.1667, 0.3333, 0.3662], ["Si", 0.3333, 0.6667, 0.3662], ["Si", 0.3333, 0.1667, 0.3662], ["Si", 0.5, 0.5, 0.3662], ["Si", 0.6667, 0.8333, 0.3662], ["Si", 0.5, 1.0, 0.3662], ["Si", 0.6667, 0.3333, 0.3662], ["Si", 0.8333, 0.6667, 0.3662], ["Si", 0.8333, 0.1667, 0.3662], ["C", 0.1667, 0.6667, 0.3529], ["C", 0.3333, 0.0, 0.3529], ["C", 0.1667, 0.1667, 0.3529], ["C", 0.3333, 0.5, 0.3529], ["C", 0.5, 0.8333, 0.3529], ["C", 0.5, 0.3333, 0.3529], ["C", 0.6667, 0.6667, 0.3529], ["C", 0.8333, 0.0, 0.3529], ["C", 0.6667, 0.1667, 0.3529], ["C", 0.8333, 0.5, 0.3529], ["C", 0.0, 0.8333, 0.3529], ["C", 0.0, 0.3333, 0.3529], ["H", 0.1667, 0.6667, 0.3303], ["H", 0.3333, 0.0, 0.3303], ["H", 0.1667, 0.1667, 0.3303], ["H", 0.3333, 0.5, 0.3303], ["H", 0.5, 0.8333, 0.3303], ["H", 0.5, 0.3333, 0.3303], ["H", 0.6667, 0.6667, 0.3303], ["H", 0.8333, 0.0, 0.3303], ["H", 0.6667, 0.1667, 0.3303], ["H", 0.8333, 0.5, 0.3303], ["H", 0.0, 0.8333, 0.3303], ["H", 0.0, 0.3333, 0.3303], ["Si", 0.996, 0.503, 0.002], ["Si", 0.164, 0.8298, 0.9969], ["Si", 0.9992, 0.0142, 0.9973], ["Si", 0.1707, 0.3393, 0.0019], ["Si", 0.3291, 0.6684, 0.9998], ["Si", 0.3337, 0.1736, 0.9983], ["Si", 0.5019, 0.5028, 0.001], ["Si", 0.6636, 0.8355, 0.9979], ["Si", 0.5038, 0.0053, 0.9992], ["Si", 0.6674, 0.3363, 0.0], ["Si", 0.8307, 0.668, 0.9997], ["Si", 0.8336, 0.1724, 0.0021], ["C", 0.1647, 0.6687, 0.014], ["C", 0.3321, 0.0019, 0.0103], ["C", 0.1676, 0.1702, 0.0134], ["C", 0.336, 0.5058, 0.0139], ["C", 0.4976, 0.8357, 0.0125], ["C", 0.5008, 0.3348, 0.0134], ["C", 0.6669, 0.6713, 0.013], ["C", 0.8304, 0.0024, 0.0128], ["C", 0.6661, 0.1704, 0.014], ["C", 0.8299, 0.5024, 0.0143], ["C", 0.0001, 0.8402, 0.01], ["C", 0.0019, 0.3373, 0.0142], ["Si", 0.1667, 0.6676, 0.0533], ["Si", 0.3327, 1.0, 0.0518], ["Si", 0.1667, 0.1666, 0.053], ["Si", 0.334, 0.5013, 0.0535], ["Si", 0.4996, 0.8338, 0.0526], ["Si", 0.5001, 0.3332, 0.0531], ["Si", 0.6669, 0.6678, 0.0529], ["Si", 0.8328, 0.9997, 0.0527], ["Si", 0.6661, 0.1671, 0.0535], ["Si", 0.8323, 0.5004, 0.0536], ["Si", 0.0004, 0.8352, 0.0517], ["Si", 0.0005, 0.3339, 0.0537], ["C", 0.1667, 0.5, 0.0664], ["C", 0.3333, 0.8333, 0.0664], ["C", 0.1667, 1.0, 0.0664], ["C", 0.3333, 0.3333, 0.0664], ["C", 0.5, 0.6667, 0.0664], ["C", 0.5, 0.1667, 0.0664], ["C", 0.6667, 0.5, 0.0664], ["C", 0.8333, 0.8333, 0.0664], ["C", 0.6667, 1.0, 0.0664], ["C", 0.8333, 0.3333, 0.0664], ["C", 0.0, 0.6667, 0.0664], ["C", 0.0, 0.1667, 0.0664], ["Si", 0.1667, 0.5, 0.1064], ["Si", 0.3333, 0.8333, 0.1064], ["Si", 0.1667, 1.0, 0.1064], ["Si", 0.3333, 0.3333, 0.1064], ["Si", 0.5, 0.6667, 0.1064], ["Si", 0.5, 0.1667, 0.1064], ["Si", 0.6667, 0.5, 0.1064], ["Si", 0.8333, 0.8333, 0.1064], ["Si", 0.6667, 1.0, 0.1064], ["Si", 0.8333, 0.3333, 0.1064], ["Si", 0.0, 0.6667, 0.1064], ["Si", 0.0, 0.1667, 0.1064], ["C", 0.1667, 0.6667, 0.1197], ["C", 0.3333, 0.0, 0.1197], ["C", 0.1667, 0.1667, 0.1197], ["C", 0.3333, 0.5, 0.1197], ["C", 0.5, 0.8333, 0.1197], ["C", 0.5, 0.3333, 0.1197], ["C", 0.6667, 0.6667, 0.1197], ["C", 0.8333, 0.0, 0.1197], ["C", 0.6667, 0.1667, 0.1197], ["C", 0.8333, 0.5, 0.1197], ["C", 0.0, 0.8333, 0.1197], ["C", 0.0, 0.3333, 0.1197], ["Si", 0.1667, 0.6667, 0.1596], ["Si", 0.3333, 0.0, 0.1596], ["Si", 0.1667, 0.1667, 0.1596], ["Si", 0.3333, 0.5, 0.1596], ["Si", 0.5, 0.8333, 0.1596], ["Si", 0.5, 0.3333, 0.1596], ["Si", 0.6667, 0.6667, 0.1596], ["Si", 0.8333, 0.0, 0.1596], ["Si", 0.6667, 0.1667, 0.1596], ["Si", 0.8333, 0.5, 0.1596], ["Si", 0.0, 0.8333, 0.1596], ["Si", 0.0, 0.3333, 0.1596], ["C", 1.0, 0.5, 0.1728], ["C", 0.1667, 0.8333, 0.1728], ["C", 0.0, 0.0, 0.1728], ["C", 0.1667, 0.3333, 0.1728], ["C", 0.3333, 0.6667, 0.1728], ["C", 0.3333, 0.1667, 0.1728], ["C", 0.5, 0.5, 0.1728], ["C", 0.6667, 0.8333, 0.1728], ["C", 0.5, 1.0, 0.1728], ["C", 0.6667, 0.3333, 0.1728], ["C", 0.8333, 0.6667, 0.1728], ["C", 0.8333, 0.1667, 0.1728], ["Si", 1.0, 0.5, 0.2128], ["Si", 0.1667, 0.8333, 0.2128], ["Si", 0.0, 0.0, 0.2128], ["Si", 0.1667, 0.3333, 0.2128], ["Si", 0.3333, 0.6667, 0.2128], ["Si", 0.3333, 0.1667, 0.2128], ["Si", 0.5, 0.5, 0.2128], ["Si", 0.6667, 0.8333, 0.2128], ["Si", 0.5, 1.0, 0.2128], ["Si", 0.6667, 0.3333, 0.2128], ["Si", 0.8333, 0.6667, 0.2128], ["Si", 0.8333, 0.1667, 0.2128], ["C", 0.1667, 0.6667, 0.2261], ["C", 0.3333, 0.0, 0.2261], ["C", 0.1667, 0.1667, 0.2261], ["C", 0.3333, 0.5, 0.2261], ["C", 0.5, 0.8333, 0.2261], ["C", 0.5, 0.3333, 0.2261], ["C", 0.6667, 0.6667, 0.2261], ["C", 0.8333, 0.0, 0.2261], ["C", 0.6667, 0.1667, 0.2261], ["C", 0.8333, 0.5, 0.2261], ["C", 0.0, 0.8333, 0.2261], ["C", 0.0, 0.3333, 0.2261], ["H", 0.1667, 0.6667, 0.2487], ["H", 0.3333, 0.0, 0.2487], ["H", 0.1667, 0.1667, 0.2487], ["H", 0.3333, 0.5, 0.2487], ["H", 0.5, 0.8333, 0.2487], ["H", 0.5, 0.3333, 0.2487], ["H", 0.6667, 0.6667, 0.2487], ["H", 0.8333, 0.0, 0.2487], ["H", 0.6667, 0.1667, 0.2487], ["H", 0.8333, 0.5, 0.2487], ["H", 0.0, 0.8333, 0.2487], ["H", 0.0, 0.3333, 0.2487], ["O", 0.9836, 0.5065, 0.9681], ["O", 0.9162, 0.4636, 0.7809], ["O", 0.4967, 0.4904, 0.9668], ["O", 0.294, 0.0645, 0.8732], ["O", 0.0073, 0.7549, 0.7741], ["O", 0.9264, 0.8874, 0.721], ["O", 0.3114, 0.6621, 0.965], ["Nb", 0.6099, 0.0125, 0.7042], ["Er", 0.5106, 0.5593, 0.8829], ["O", 0.634, 0.3229, 0.6138], ["Nb", 0.133, 0.9959, 0.8502], ["O", 0.6609, 0.8708, 0.7858], ["Nb", 0.9452, 0.577, 0.6883], ["O", 0.9988, 0.0613, 0.9641], ["O", 0.3614, 0.7893, 0.8287], ["O", 0.7463, 0.1617, 0.7718], ["O", 0.6162, 0.6503, 0.6619], ["O", 0.7225, 0.0182, 0.6677], ["O", 0.4596, 0.8866, 0.6821], ["O", 0.8099, 0.6517, 0.6157], ["O", 0.735, 0.042, 0.834], ["Nb", 0.4696, 0.173, 0.7583], ["O", 0.0301, 0.3561, 0.7511], ["Nb", 0.8062, 0.8692, 0.7469], ["O", 0.3962, 0.5424, 0.9219], ["O", 0.7024, 0.5811, 0.9095], ["O", 0.9465, 0.9447, 0.6625], ["O", 0.3374, 0.2014, 0.9642], ["Nb", 0.8772, 0.0615, 0.6438], ["O", 0.9745, 0.6174, 0.9177], ["Nb", 0.1329, 0.4398, 0.6422], ["O", 0.6673, 0.3508, 0.7543], ["O", 0.0203, 0.2382, 0.6572], ["O", 0.84, 0.1965, 0.9676], ["O", 0.3052, 0.1757, 0.7502], ["O", 0.1773, 0.3484, 0.6119], ["O", 0.2699, 0.4984, 0.8662], ["Nb", 0.6875, 0.1664, 0.939], ["O", 0.6764, 0.8569, 0.6156], ["Er", 0.189, 0.2021, 0.7879], ["Er", 0.5093, 0.2, 0.8869], ["O", 0.3338, 0.1822, 0.6101], ["O", 0.8425, 0.158, 0.6126], ["O", 0.4178, 0.0231, 0.7827], ["O", 0.0036, 0.2446, 0.8063], ["O", 0.9571, 0.9585, 0.8648], ["O", 0.5768, 0.3754, 0.8555], ["O", 0.2722, 0.0425, 0.6576], ["O", 0.601, 0.7904, 0.8903], ["O", 0.5085, 0.5036, 0.6124], ["O", 0.7799, 0.5091, 0.6688], ["Nb", 0.8373, 0.3189, 0.7449], ["O", 0.7804, 0.2218, 0.7107], ["O", 0.831, 0.1222, 0.9193], ["O", 0.2337, 0.6627, 0.7775], ["Nb", 0.843, 0.5911, 0.7685], ["O", 0.5618, 0.0421, 0.9104], ["Er", 0.4469, 0.6975, 0.8014], ["Nb", 0.3556, 0.3634, 0.9392], ["O", 0.5033, 0.0792, 0.7259], ["O", 0.533, 0.0229, 0.9644], ["O", 0.5209, 0.5828, 0.8309], ["O", 0.0261, 0.4785, 0.6745], ["O", 0.2705, 0.7258, 0.9098], ["O", 0.7517, 0.5542, 0.8054], ["O", 0.1455, 0.8423, 0.6133], ["Nb", 0.0864, 0.9093, 0.6457], ["O", 0.1584, 0.7955, 0.963], ["O", 0.1981, 0.2228, 0.8391], ["O", 0.9655, 0.2427, 0.8696], ["O", 0.0558, 0.7626, 0.6721], ["O", 0.1621, 0.0115, 0.8098], ["Nb", 0.0208, 0.2262, 0.9386], ["O", 0.9338, 0.0194, 0.7738], ["O", 0.0053, 0.002, 0.6137], ["O", 0.166, 0.2282, 0.9182], ["Er", 0.4921, 0.7587, 0.6479], ["O", 0.0233, 0.4948, 0.6151], ["Nb", 0.6442, 0.5263, 0.6417], ["O", 0.8158, 0.6456, 0.9654], ["Er", 0.7868, 0.0019, 0.8773], ["O", 0.3319, 0.6696, 0.6138], ["O", 0.2975, 0.5407, 0.6612], ["Er", 0.2179, 0.8439, 0.8004], ["O", 0.07, 0.4214, 0.9275], ["Nb", 0.1153, 0.3397, 0.8468], ["Nb", 0.1077, 0.4701, 0.7871], ["O", 0.1822, 0.3475, 0.9673], ["O", 0.1186, 0.8097, 0.8452], ["Nb", 0.568, 0.4431, 0.8204], ["O", 0.2757, 0.4485, 0.7917], ["O", 0.9039, 0.5348, 0.7283], ["O", 0.6767, 0.3324, 0.9647], ["O", 0.5124, 0.3273, 0.6589], ["Er", 0.4945, 0.7888, 0.9311], ["Nb", 0.8006, 0.0631, 0.7977], ["Nb", 0.7885, 0.5234, 0.934], ["O", 0.4518, 0.3352, 0.9094], ["Er", 0.2195, 0.6837, 0.8632], ["O", 0.7191, 0.324, 0.9147], ["Nb", 0.1346, 0.6253, 0.9392], ["Nb", 0.4515, 0.1666, 0.6362], ["O", 0.6676, 0.9078, 0.7267], ["O", 0.4904, 0.0248, 0.6155], ["O", 0.0935, 0.5023, 0.8278], ["O", 0.6509, 0.8322, 0.9641], ["O", 0.4489, 0.2999, 0.7956], ["O", 0.7206, 0.6659, 0.7547]]}, "structure_after_r2scan": {"lattice_angstrom": [[9.228, 5.328, 0.0], [-9.228, 5.328, 0.0], [0.0, 0.0, 47.326]], "sites_fractional": [["Si", 0.0024, 0.5003, 0.5805], ["Si", 0.1635, 0.8351, 0.5791], ["Si", 0.9982, 0.9993, 0.5792], ["Si", 0.167, 0.3354, 0.5785], ["Si", 0.3303, 0.6664, 0.5801], ["Si", 0.3322, 0.1695, 0.5761], ["Si", 0.5007, 0.5021, 0.5788], ["Si", 0.6669, 0.8354, 0.5804], ["Si", 0.4997, 0.0032, 0.5798], ["Si", 0.6649, 0.3328, 0.5786], ["Si", 0.8294, 0.6635, 0.5801], ["Si", 0.8353, 0.1656, 0.5784], ["C", 0.1657, 0.6688, 0.5665], ["C", 0.3324, 0.0008, 0.5658], ["C", 0.1641, 0.1669, 0.5656], ["C", 0.334, 0.5019, 0.566], ["C", 0.4982, 0.8347, 0.5673], ["C", 0.5002, 0.3356, 0.5649], ["C", 0.6667, 0.6683, 0.5661], ["C", 0.8332, 0.999, 0.5656], ["C", 0.6674, 0.167, 0.5663], ["C", 0.834, 0.4992, 0.567], ["C", 0.996, 0.8315, 0.5664], ["C", 0.0001, 0.3343, 0.5657], ["Si", 0.1664, 0.667, 0.5263], ["Si", 0.3332, 0.9994, 0.5258], ["Si", 0.1656, 0.1666, 0.5256], ["Si", 0.3337, 0.5006, 0.526], ["Si", 0.4994, 0.8335, 0.5266], ["Si", 0.5004, 0.3342, 0.5254], ["Si", 0.6668, 0.6671, 0.5262], ["Si", 0.8333, 0.9992, 0.5259], ["Si", 0.6669, 0.1665, 0.526], ["Si", 0.8337, 0.4998, 0.5264], ["Si", 0.9985, 0.8325, 0.5262], ["Si", 1.0, 0.3337, 0.5259], ["C", 0.1667, 0.5, 0.5127], ["C", 0.3333, 0.8333, 0.5127], ["C", 0.1667, 1.0, 0.5127], ["C", 0.3333, 0.3333, 0.5127], ["C", 0.5, 0.6667, 0.5127], ["C", 0.5, 0.1667, 0.5127], ["C", 0.6667, 0.5, 0.5127], ["C", 0.8333, 0.8333, 0.5127], ["C", 0.6667, 1.0, 0.5127], ["C", 0.8333, 0.3333, 0.5127], ["C", 0.0, 0.6667, 0.5127], ["C", 0.0, 0.1667, 0.5127], ["Si", 0.1667, 0.5, 0.4726], ["Si", 0.3333, 0.8333, 0.4726], ["Si", 0.1667, 1.0, 0.4726], ["Si", 0.3333, 0.3333, 0.4726], ["Si", 0.5, 0.6667, 0.4726], ["Si", 0.5, 0.1667, 0.4726], ["Si", 0.6667, 0.5, 0.4726], ["Si", 0.8333, 0.8333, 0.4726], ["Si", 0.6667, 1.0, 0.4726], ["Si", 0.8333, 0.3333, 0.4726], ["Si", 0.0, 0.6667, 0.4726], ["Si", 0.0, 0.1667, 0.4726], ["C", 0.1667, 0.6667, 0.4593], ["C", 0.3333, 0.0, 0.4593], ["C", 0.1667, 0.1667, 0.4593], ["C", 0.3333, 0.5, 0.4593], ["C", 0.5, 0.8333, 0.4593], ["C", 0.5, 0.3333, 0.4593], ["C", 0.6667, 0.6667, 0.4593], ["C", 0.8333, 0.0, 0.4593], ["C", 0.6667, 0.1667, 0.4593], ["C", 0.8333, 0.5, 0.4593], ["C", 0.0, 0.8333, 0.4593], ["C", 0.0, 0.3333, 0.4593], ["Si", 0.1667, 0.6667, 0.4194], ["Si", 0.3333, 0.0, 0.4194], ["Si", 0.1667, 0.1667, 0.4194], ["Si", 0.3333, 0.5, 0.4194], ["Si", 0.5, 0.8333, 0.4194], ["Si", 0.5, 0.3333, 0.4194], ["Si", 0.6667, 0.6667, 0.4194], ["Si", 0.8333, 0.0, 0.4194], ["Si", 0.6667, 0.1667, 0.4194], ["Si", 0.8333, 0.5, 0.4194], ["Si", 0.0, 0.8333, 0.4194], ["Si", 0.0, 0.3333, 0.4194], ["C", 1.0, 0.5, 0.4063], ["C", 0.1667, 0.8333, 0.4063], ["C", 0.0, 0.0, 0.4063], ["C", 0.1667, 0.3333, 0.4063], ["C", 0.3333, 0.6667, 0.4063], ["C", 0.3333, 0.1667, 0.4063], ["C", 0.5, 0.5, 0.4063], ["C", 0.6667, 0.8333, 0.4063], ["C", 0.5, 1.0, 0.4063], ["C", 0.6667, 0.3333, 0.4063], ["C", 0.8333, 0.6667, 0.4063], ["C", 0.8333, 0.1667, 0.4063], ["Si", 1.0, 0.5, 0.3662], ["Si", 0.1667, 0.8333, 0.3662], ["Si", 0.0, 0.0, 0.3662], ["Si", 0.1667, 0.3333, 0.3662], ["Si", 0.3333, 0.6667, 0.3662], ["Si", 0.3333, 0.1667, 0.3662], ["Si", 0.5, 0.5, 0.3662], ["Si", 0.6667, 0.8333, 0.3662], ["Si", 0.5, 1.0, 0.3662], ["Si", 0.6667, 0.3333, 0.3662], ["Si", 0.8333, 0.6667, 0.3662], ["Si", 0.8333, 0.1667, 0.3662], ["C", 0.1667, 0.6667, 0.3529], ["C", 0.3333, 0.0, 0.3529], ["C", 0.1667, 0.1667, 0.3529], ["C", 0.3333, 0.5, 0.3529], ["C", 0.5, 0.8333, 0.3529], ["C", 0.5, 0.3333, 0.3529], ["C", 0.6667, 0.6667, 0.3529], ["C", 0.8333, 0.0, 0.3529], ["C", 0.6667, 0.1667, 0.3529], ["C", 0.8333, 0.5, 0.3529], ["C", 0.0, 0.8333, 0.3529], ["C", 0.0, 0.3333, 0.3529], ["H", 0.1667, 0.6667, 0.3303], ["H", 0.3333, 0.0, 0.3303], ["H", 0.1667, 0.1667, 0.3303], ["H", 0.3333, 0.5, 0.3303], ["H", 0.5, 0.8333, 0.3303], ["H", 0.5, 0.3333, 0.3303], ["H", 0.6667, 0.6667, 0.3303], ["H", 0.8333, 0.0, 0.3303], ["H", 0.6667, 0.1667, 0.3303], ["H", 0.8333, 0.5, 0.3303], ["H", 0.0, 0.8333, 0.3303], ["H", 0.0, 0.3333, 0.3303], ["Si", 0.9971, 0.499, 0.002], ["Si", 0.1654, 0.8254, 0.9969], ["Si", 0.0003, 0.009, 0.9976], ["Si", 0.1718, 0.3349, 0.0018], ["Si", 0.3312, 0.6646, 0.9998], ["Si", 0.3346, 0.1687, 0.9993], ["Si", 0.5015, 0.498, 0.001], ["Si", 0.6637, 0.8322, 0.9978], ["Si", 0.5046, 0.0026, 0.9998], ["Si", 0.6689, 0.3329, 0.0004], ["Si", 0.8309, 0.6635, 0.9995], ["Si", 0.8353, 0.1685, 0.0021], ["C", 0.1661, 0.665, 0.0137], ["C", 0.3324, 0.9979, 0.0106], ["C", 0.1683, 0.1664, 0.0136], ["C", 0.3363, 0.5021, 0.0137], ["C", 0.4984, 0.8327, 0.0124], ["C", 0.5018, 0.3316, 0.0136], ["C", 0.6672, 0.6677, 0.0125], ["C", 0.8312, 0.9984, 0.0127], ["C", 0.6682, 0.1676, 0.0141], ["C", 0.8318, 0.4997, 0.0143], ["C", 0.0009, 0.8359, 0.0096], ["C", 0.0031, 0.3342, 0.0139], ["Si", 0.1668, 0.6669, 0.0532], ["Si", 0.3326, 0.999, 0.0521], ["Si", 0.1668, 0.1661, 0.0531], ["Si", 0.334, 0.5006, 0.0534], ["Si", 0.4996, 0.8331, 0.0527], ["Si", 0.5004, 0.3328, 0.0532], ["Si", 0.6668, 0.6671, 0.0527], ["Si", 0.8326, 0.999, 0.0527], ["Si", 0.6666, 0.1667, 0.0536], ["Si", 0.8325, 0.4999, 0.0536], ["Si", 0.0005, 0.8342, 0.0517], ["Si", 0.0008, 0.3334, 0.0537], ["C", 0.1667, 0.5, 0.0664], ["C", 0.3333, 0.8333, 0.0664], ["C", 0.1667, 1.0, 0.0664], ["C", 0.3333, 0.3333, 0.0664], ["C", 0.5, 0.6667, 0.0664], ["C", 0.5, 0.1667, 0.0664], ["C", 0.6667, 0.5, 0.0664], ["C", 0.8333, 0.8333, 0.0664], ["C", 0.6667, 1.0, 0.0664], ["C", 0.8333, 0.3333, 0.0664], ["C", 0.0, 0.6667, 0.0664], ["C", 0.0, 0.1667, 0.0664], ["Si", 0.1667, 0.5, 0.1064], ["Si", 0.3333, 0.8333, 0.1064], ["Si", 0.1667, 1.0, 0.1064], ["Si", 0.3333, 0.3333, 0.1064], ["Si", 0.5, 0.6667, 0.1064], ["Si", 0.5, 0.1667, 0.1064], ["Si", 0.6667, 0.5, 0.1064], ["Si", 0.8333, 0.8333, 0.1064], ["Si", 0.6667, 1.0, 0.1064], ["Si", 0.8333, 0.3333, 0.1064], ["Si", 0.0, 0.6667, 0.1064], ["Si", 0.0, 0.1667, 0.1064], ["C", 0.1667, 0.6667, 0.1197], ["C", 0.3333, 0.0, 0.1197], ["C", 0.1667, 0.1667, 0.1197], ["C", 0.3333, 0.5, 0.1197], ["C", 0.5, 0.8333, 0.1197], ["C", 0.5, 0.3333, 0.1197], ["C", 0.6667, 0.6667, 0.1197], ["C", 0.8333, 0.0, 0.1197], ["C", 0.6667, 0.1667, 0.1197], ["C", 0.8333, 0.5, 0.1197], ["C", 0.0, 0.8333, 0.1197], ["C", 0.0, 0.3333, 0.1197], ["Si", 0.1667, 0.6667, 0.1596], ["Si", 0.3333, 0.0, 0.1596], ["Si", 0.1667, 0.1667, 0.1596], ["Si", 0.3333, 0.5, 0.1596], ["Si", 0.5, 0.8333, 0.1596], ["Si", 0.5, 0.3333, 0.1596], ["Si", 0.6667, 0.6667, 0.1596], ["Si", 0.8333, 0.0, 0.1596], ["Si", 0.6667, 0.1667, 0.1596], ["Si", 0.8333, 0.5, 0.1596], ["Si", 0.0, 0.8333, 0.1596], ["Si", 0.0, 0.3333, 0.1596], ["C", 1.0, 0.5, 0.1728], ["C", 0.1667, 0.8333, 0.1728], ["C", 0.0, 0.0, 0.1728], ["C", 0.1667, 0.3333, 0.1728], ["C", 0.3333, 0.6667, 0.1728], ["C", 0.3333, 0.1667, 0.1728], ["C", 0.5, 0.5, 0.1728], ["C", 0.6667, 0.8333, 0.1728], ["C", 0.5, 1.0, 0.1728], ["C", 0.6667, 0.3333, 0.1728], ["C", 0.8333, 0.6667, 0.1728], ["C", 0.8333, 0.1667, 0.1728], ["Si", 1.0, 0.5, 0.2128], ["Si", 0.1667, 0.8333, 0.2128], ["Si", 0.0, 0.0, 0.2128], ["Si", 0.1667, 0.3333, 0.2128], ["Si", 0.3333, 0.6667, 0.2128], ["Si", 0.3333, 0.1667, 0.2128], ["Si", 0.5, 0.5, 0.2128], ["Si", 0.6667, 0.8333, 0.2128], ["Si", 0.5, 1.0, 0.2128], ["Si", 0.6667, 0.3333, 0.2128], ["Si", 0.8333, 0.6667, 0.2128], ["Si", 0.8333, 0.1667, 0.2128], ["C", 0.1667, 0.6667, 0.2261], ["C", 0.3333, 0.0, 0.2261], ["C", 0.1667, 0.1667, 0.2261], ["C", 0.3333, 0.5, 0.2261], ["C", 0.5, 0.8333, 0.2261], ["C", 0.5, 0.3333, 0.2261], ["C", 0.6667, 0.6667, 0.2261], ["C", 0.8333, 0.0, 0.2261], ["C", 0.6667, 0.1667, 0.2261], ["C", 0.8333, 0.5, 0.2261], ["C", 0.0, 0.8333, 0.2261], ["C", 0.0, 0.3333, 0.2261], ["H", 0.1667, 0.6667, 0.2487], ["H", 0.3333, 0.0, 0.2487], ["H", 0.1667, 0.1667, 0.2487], ["H", 0.3333, 0.5, 0.2487], ["H", 0.5, 0.8333, 0.2487], ["H", 0.5, 0.3333, 0.2487], ["H", 0.6667, 0.6667, 0.2487], ["H", 0.8333, 0.0, 0.2487], ["H", 0.6667, 0.1667, 0.2487], ["H", 0.8333, 0.5, 0.2487], ["H", 0.0, 0.8333, 0.2487], ["H", 0.0, 0.3333, 0.2487], ["O", 0.9853, 0.4997, 0.9677], ["O", 0.9398, 0.4178, 0.7819], ["O", 0.4935, 0.4815, 0.9667], ["O", 0.2965, 0.0132, 0.8752], ["O", 0.0243, 0.7039, 0.7773], ["O", 0.9293, 0.783, 0.7202], ["O", 0.3162, 0.6546, 0.9646], ["Nb", 0.633, 0.9678, 0.7046], ["Er", 0.5212, 0.5294, 0.8838], ["O", 0.6417, 0.3254, 0.6134], ["Nb", 0.1435, 0.9397, 0.851], ["O", 0.6795, 0.8201, 0.7844], ["Nb", 0.9577, 0.5985, 0.6919], ["O", 0.0018, 0.0517, 0.9642], ["O", 0.3767, 0.7342, 0.8299], ["O", 0.7742, 0.1181, 0.7714], ["O", 0.6355, 0.6476, 0.6627], ["O", 0.7411, 0.0044, 0.6675], ["O", 0.4801, 0.8436, 0.6837], ["O", 0.8137, 0.6458, 0.6151], ["O", 0.7657, 0.9905, 0.8327], ["Nb", 0.4889, 0.1162, 0.7608], ["O", 0.0513, 0.3164, 0.7502], ["Nb", 0.8247, 0.8094, 0.7461], ["O", 0.4036, 0.5254, 0.9204], ["O", 0.7007, 0.5494, 0.9108], ["O", 0.0089, 0.0069, 0.6653], ["O", 0.3394, 0.1904, 0.9648], ["Nb", 0.9047, 0.086, 0.6445], ["O", 0.9779, 0.6026, 0.918], ["Nb", 0.1466, 0.4619, 0.641], ["O", 0.6847, 0.2986, 0.7567], ["O", 0.0146, 0.2694, 0.6587], ["O", 0.8438, 0.187, 0.9672], ["O", 0.3209, 0.1106, 0.7525], ["O", 0.171, 0.3438, 0.6131], ["O", 0.2845, 0.4499, 0.8662], ["Nb", 0.6879, 0.1385, 0.9389], ["O", 0.6675, 0.8418, 0.6144], ["Er", 0.2132, 0.1492, 0.7894], ["Er", 0.5034, 0.1666, 0.8904], ["O", 0.3356, 0.1783, 0.6114], ["O", 0.844, 0.1544, 0.6128], ["O", 0.4397, 0.9683, 0.7855], ["O", 0.0298, 0.1948, 0.8047], ["O", 0.9687, 0.909, 0.865], ["O", 0.5836, 0.324, 0.8568], ["O", 0.3031, 0.0403, 0.6594], ["O", 0.6126, 0.7619, 0.89], ["O", 0.5141, 0.507, 0.6137], ["O", 0.798, 0.5145, 0.6708], ["Nb", 0.8583, 0.281, 0.7443], ["O", 0.797, 0.18, 0.7113], ["O", 0.8332, 0.0937, 0.9187], ["O", 0.2572, 0.6146, 0.7787], ["Nb", 0.8603, 0.5401, 0.771], ["O", 0.5598, 0.009, 0.9112], ["Er", 0.4656, 0.6502, 0.8017], ["Nb", 0.3549, 0.3448, 0.9398], ["O", 0.5271, 0.0263, 0.7286], ["O", 0.5331, 0.022, 0.9652], ["O", 0.5376, 0.5391, 0.8316], ["O", 0.0612, 0.5289, 0.6756], ["O", 0.2746, 0.6979, 0.9087], ["O", 0.7644, 0.4915, 0.8077], ["O", 0.1559, 0.851, 0.6137], ["Nb", 0.1123, 0.9303, 0.6464], ["O", 0.1626, 0.7877, 0.9626], ["O", 0.2159, 0.1713, 0.8391], ["O", 0.9827, 0.1966, 0.8687], ["O", 0.0566, 0.7795, 0.671], ["O", 0.1814, 0.9584, 0.8106], ["Nb", 0.0218, 0.2132, 0.9383], ["O", 0.9545, 0.9649, 0.7714], ["O", 0.003, 0.0022, 0.6145], ["O", 0.1679, 0.2129, 0.9183], ["Er", 0.5018, 0.7338, 0.646], ["O", 0.0202, 0.498, 0.6149], ["Nb", 0.6585, 0.5227, 0.6415], ["O", 0.8166, 0.636, 0.965], ["Er", 0.8062, 0.9623, 0.8777], ["O", 0.3209, 0.6548, 0.6147], ["O", 0.31, 0.5329, 0.6612], ["Er", 0.2368, 0.7909, 0.8022], ["O", 0.0689, 0.4058, 0.9277], ["Nb", 0.1347, 0.29, 0.8463], ["Nb", 0.13, 0.4189, 0.7866], ["O", 0.1849, 0.3378, 0.967], ["O", 0.1343, 0.7545, 0.8456], ["Nb", 0.5785, 0.3927, 0.822], ["O", 0.2989, 0.3995, 0.7923], ["O", 0.9114, 0.4959, 0.7298], ["O", 0.6804, 0.3279, 0.9652], ["O", 0.529, 0.3286, 0.6592], ["Er", 0.4975, 0.7606, 0.9296], ["Nb", 0.8227, 0.0111, 0.796], ["Nb", 0.7944, 0.5039, 0.9361], ["O", 0.4472, 0.309, 0.9095], ["Er", 0.2315, 0.6295, 0.8635], ["O", 0.7163, 0.2958, 0.9157], ["Nb", 0.1401, 0.6195, 0.9395], ["Nb", 0.466, 0.1687, 0.6356], ["O", 0.7028, 0.8625, 0.7248], ["O", 0.498, 0.027, 0.615], ["O", 0.1115, 0.4507, 0.8274], ["O", 0.6491, 0.8287, 0.9637], ["O", 0.4639, 0.2458, 0.797], ["O", 0.7322, 0.615, 0.7591]]}, "definitions": "The barrier for holes is the channel's valence edge less the insulator's, and that for electrons is the insulator's conduction edge less the channel's. By our own rule, the glass's valence edge passes over one filled level for every 20 anions, which in oxides usually puts it 0.2 to 0.7 eV under the highest, and with nitrogen can put it further. Its conduction edge passes over up to as many empty levels that are spread over fewer than ten atoms.", "run_times": ["r²SCAN and HSE06 on the channel's crystal in our DFT code (8 atoms): 8 s on 16 vCPUs (Intel Xeon).", "melt, quench and vibrations of the glass with PET-MAD, 6 runs (96 atoms): 1,705 to 2,179 s each on 4 vCPUs (AMD EPYC).", "r²SCAN relaxation of the glass in our DFT code, 6 runs (96 atoms): 264 to 790 s each on 16 vCPUs (AMD EPYC).", "levels of the glass in our DFT code, once with HSE06 and twice with dielectric-dependent PBE0, 6 runs (96 atoms): 231 to 431 s each on 16 vCPUs (AMD EPYC).", "melt and quench of the insulator on the channel with PET-MAD, 10 runs (276 atoms): 1,157 to 3,729 s each on 16 vCPUs (AMD EPYC).", "r²SCAN relaxation of the stack in our DFT code, 10 runs (372 atoms): 240 to 647 s each on 16 vCPUs (AMD EPYC, Intel Xeon)."]}